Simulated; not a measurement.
{"formula": "Sr2CaSb2", "space_group": "P-3m1", "property": "spin–orbit splittings at the band edges", "method": {"name": "r²SCAN with spin–orbit coupling", "program": "dft", "known_error": "In our tests on 11 semiconductors with no atom heavier than tellurium, r²SCAN's split-off energies were typically 5% under the measured ones (in Carrier and Wei, arXiv:cond-mat/0403409), while its gaps are usually too narrow, and its spin splittings have had only one test against measurement (Sakano et al., arXiv:1205.3005)."}, "notes": ["The bands, and so the gap, were made self-consistent with spin–orbit coupling, with no atom moved.", "The crystal has an inversion, which with time reversal keeps every level twofold, so no band's spins are split.", "The remaining notes are on the crystal's structure and ground state.", "Without spin–orbit coupling, a narrow gap in r²SCAN+rVV10 of a compound of Sb, Te, Hg or Tl can be too wide as well as too narrow."], "values": {"r²SCAN_gap_without_the_coupling_eV": 0.67, "r²SCAN_gap_with_the_coupling_eV": 0.65, "valence_top_at": "Γ", "conduction_bottom_at": "K", "valence_spin_splitting_meV": 0, "valence_spin_splitting_coefficient_α_eV_Å": 0, "conduction_spin_splitting_meV": 0, "conduction_spin_splitting_coefficient_α_eV_Å": 0}, "structure": {"cell": {"a": 5.47, "c": 7.009}, "sites": [["Sr", "2d", "1/3", "2/3", 0.3087], ["Ca", "1a", 0, 0, 0], ["Sb", "2d", "1/3", "2/3", 0.794]], "relaxed_in": "r²SCAN+rVV10", "starting_structure": "a guess, made by putting other elements into another crystal's structure, and relaxing or resizing it with learned potentials"}, "ground_state": {"method": "r²SCAN+rVV10", "program": "dft", "energy_above_hull_meV_per_atom": 70, "magnetic_order": "none"}, "notes_on_the_results": {"notes": ["Without the coupling, neither edge is a threefold level that lies clear of the other bands, so no split-off energy is given."]}, "run_times": {"this_property": ["r²SCAN single point, 2 runs (5 atoms): 6 s (72 k-points) and 9 s (288 k-points) on 4 vCPUs (AMD EPYC).", "r²SCAN single point with band energies, 3 runs (5 atoms, 144 k-points): from 6 s (bands at 16 k-points) to 10 s (bands at 105 k-points) on 4 vCPUs (AMD EPYC), summing to 22 s.", "r²SCAN+SOC single point with band energies (5 atoms, 100 k-points, with a search for the band edges over many further k-points): 6 s on 16 vCPUs (AMD EPYC).", "Together these used 4.1 vCPU-minutes."]}}